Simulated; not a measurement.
{"formula": "Ni5GeO4(BO3)2", "space_group": "Pmc2_1", "property": "refractive index and optical absorption", "method": {"name": "r²SCAN+U by independent particles, moved to HSE06's gap, without excitons, local fields, phonons or spin–orbit coupling", "program": "dft", "known_error": "We have no test on magnets, and in our tests on 54 other crystals with direct gaps over 1.2 eV, it missed the refractive index measured below the gap by 3% on average."}, "notes": ["The onsets share the error of HSE06's gap. In our tests on 44 magnetic insulators of 3d metals, HSE06 missed the measured gap, mostly an edge of absorption, by 0.7 eV on average, and was usually too wide.", "The remaining notes are on the crystal's structure and ground state.", "In our tests on oxides of divalent Mn or Ni, the gap in r²SCAN with a U was mostly too narrow, by up to 1.8 eV.", "r²SCAN+U can choose the wrong magnetic order, or give one to a crystal that really has none."], "caution": "Some of these results are doubtful; see the notes after them.", "values": {"refractive_index_at_long_wavelengths": 1.98, "electronic_permittivity": 3.93, "refractive_index_at_589_nm": 2.04, "refractive_index_at_589_nm_by_polarisation": {"along a": 2.0, "along b": 2.08, "along c": 2.03}, "birefringence_at_long_wavelengths": 0.05, "birefringence_at_589_nm": 0.072, "abbe_number": null, "onset_of_direct_absorption_at_1_per_μm_eV": 3.08, "onset_above_band_gap_eV": 1.26, "onset_of_direct_absorption_at_10_per_μm_eV": 4.06, "direct_absorption_at_589_nm_per_μm": 0.3, "efficiency_of_an_ideal_solar_cell_0.5_μm_thick_by_direct_absorption_percent": 8.3}, "structure": {"cell": {"a": 2.96, "b": 9.333, "c": 12.108}, "sites": [["Ni", "2a", 0, 0.2387, 0], ["Ni", "2a", 0, 0.2444, 0.2863], ["Ni", "2a", 0, 0.2414, 0.5656], ["Ni", "2b", 0.5, 0.0156, 0.3988], ["Ni", "2b", 0.5, 0.2343, 0.7875], ["Ge", "2b", 0.5, 0.4924, 0.1686], ["B", "2b", 0.5, 0.0268, 0.1446], ["B", "2b", 0.5, 0.4888, 0.422], ["O", "2a", 0, 0.1332, 0.859], ["O", "2a", 0, 0.152, 0.4275], ["O", "2a", 0, 0.3682, 0.1403], ["O", "2a", 0, 0.3789, 0.7019], ["O", "2b", 0.5, 0.0992, 0.0464], ["O", "2b", 0.5, 0.1046, 0.2408], ["O", "2b", 0.5, 0.1226, 0.6444], ["O", "2b", 0.5, 0.3668, 0.9236], ["O", "2b", 0.5, 0.4125, 0.3218], ["O", "2b", 0.5, 0.4145, 0.5227]], "relaxed_in": "r²SCAN+U (U = 2.4 eV on Ni)", "starting_structure": "a calculated one from the Materials Project"}, "ground_state": {"method": "r²SCAN+U", "program": "dft", "energy_above_hull_meV_per_atom": 48, "magnetic_order": "ferrimagnetic", "kind_of_order_is_decided_in_this_method": false}, "notes_on_the_results": {"notes": ["Every transition is moved up by 0.98 eV, which makes the least direct gap 1.82 eV, as in HSE06. That is also its band gap.", "The transition across r²SCAN+U's least direct gap, at Γ, is forbidden or nearly so: its Kane energy 2|p|²/m is under 0.01 eV. No transition at that point up to 3.0 eV higher has a mean Kane energy of 1 eV.", "Direct absorption that is under 1 per μm, but can still matter in a thick piece, begins at the least direct gap of 1.82 eV.", "Some polarisation reaches 1 per μm at 2.88 eV, and at 3.31 eV all of them do, a spread of 0.43 eV. By axis, it is first reached at 3.12 eV along a, 2.88 eV along b and 3.31 eV along c.", "Up to 9 eV, the mean ε₂, smoothed by 0.1 eV, has peaks of 0.79 at 4.1 eV and 2.6 at 6.3 eV.", "Light of 589 nm lies above the direct gap, so the index there is the real part of a complex one, which we haven't tested and which can change fast with the wavelength. The mean index rises by 0.0317 from 656 to 486 nm, for an Abbe number of 32.7, which doesn't count, since the crystal absorbs at or near those wavelengths.", "Sunlight (AM1.5G) offers 19.1 mA/cm² above the band gap of 1.82 eV, of which a film 500 nm thick on a mirror, with no reflection at its front, absorbs 6.1. With only the radiative loss of a perfect absorber with that gap, a film's efficiency would be 8.3%. That is as uncertain as the absorption near the edge.", "The shift exceeds the gap that it corrects, so the strength of the absorption near the edge is uncertain. Where that absorption is strong, the index is uncertain too, even at long wavelengths. In a magnet one shift for all transitions is crude, and those within an ion's own shell, which colour many such crystals, are missing.", "The remaining notes are on the crystal's structure and ground state.", "The magnetic order is undecided, since the lowest states are too close to rank with confidence."]}, "run_times": {"this_property": ["HSE06 single point with band energies (36 atoms, 24 k-points, bands at 5 k-points, spin-polarised): 4.5 min on 16 vCPUs (Intel Xeon).", "r²SCAN+U single point with independent-particle optics (36 atoms, 112 k-points, 28-point k-mesh for the optics, 306 bands, k·p interpolation between the k-points, spin-polarised): 3.0 min on 16 vCPUs (AMD EPYC).", "r²SCAN+U single point with independent-particle optics (36 atoms, 112 k-points, 1 k-point for the optics, 93 empty bands, spin-polarised): 3.4 min on 16 vCPUs (AMD EPYC).", "Together these used 2.9 vCPU-hours."]}}